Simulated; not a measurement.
{"formula": "LaOBr", "space_group": "P4/nmm", "property": "lattice thermal conductivity", "of": {"temperature_K": 600}, "method": {"name": "the phonons' Boltzmann equation with three-phonon, four-phonon and isotope scattering, and wave-like tunnelling between branches, on forces from r²SCAN", "program": "The DFT code, phono3py 4.13 and FourPhonon 1.3, with our own scripts for the force constants", "known_error": "In our test of r²SCAN near 300 K on 7 crystals with such strongly damped phonons, it was typically a factor of 1.4 from the measured value, and mostly too low."}, "notes": ["The conductivity is a mean over directions, for the perfect lattice as it is at 0 K, whether or not that survives to this temperature.", "The force constants were fitted to the forces in 108 randomly displaced supercells, with Born charges found by perturbation theory with r²SCAN.", "The strongest bonds set the cubic forces' share, which says little of a loosely held atom.", "The carriers' medians are weighted by the heat that each mode carries, and that of the free path needn't be the product of the other two. These medians follow whichever modes still carry the heat, so more scattering can raise them.", "The carriers' speed along a direction is only its part that way, and the figures that name no direction are of the mean.", "Branches are counted from the lowest at each wavevector.", "The phonons' mesh has 2,025 wavevectors, and a listed mode's share of the heat is that of all its equivalent wavevectors together. The modes nearest Γ also stand for the longer waves that the mesh misses, so their shares, and those of the lowest frequencies, depend on the mesh. The four-phonon rates are sampled at random, so the lifetime and share of a mode that is scattered mostly that way can be far off.", "Tunnelling between branches is in the conductivity, and is left out of the shares of the heat and of the medians.", "The grains' walls are taken to scatter every phonon. The values by axis within one grain have the bulk crystal's tunnelling.", "Wavevectors q are in the reciprocal axes of the conventional cell.", "The remaining notes are on the crystal's structure and ground state.", "The gap in r²SCAN is typically 20 to 30% too narrow, by our tests."], "caution": "Some of these results are doubtful; see the notes after them.", "structure": {"origin_choice": 2, "cell": {"a": 4.142, "c": 7.647}, "sites": [["La", "2c", 0.25, 0.25, 0.1572], ["O", "2a", 0.75, 0.25, 0], ["Br", "2c", 0.25, 0.25, 0.6427]], "relaxed_in": "r²SCAN", "starting_structure": "a measured one from the Crystallography Open Database"}, "values": {"conductivity_W_per_m_K": 2.5, "conductivity_by_axis_W_per_m_K": {"a": 3.2, "b": 3.2, "c": 0.93}, "isotopically_pure_conductivity_W_per_m_K": 2.5, "conductivity_in_100_nm_grains_W_per_m_K": 2.2, "conductivity_by_axis_within_one_100_nm_grain_W_per_m_K": {"a": 2.8, "b": 2.8, "c": 0.85}, "frequency_below_which_heat_is_carried_in_100_nm_grains_cm-1": {"50%": 69, "90%": 347}, "percent_of_heat_by_the_lowest_three_branches_in_100_nm_grains": 61, "lattice_thermal_diffusivity_mm2_per_s": 1.3, "isochoric_heat_capacity_MJ_per_m3_K": 1.84, "heat_carriers": {"median_free_path_nm": 9.1, "median_speed_km_per_s": 2.5, "median_lifetime_ps": 3.7, "percent_of_heat_capacity_that_carries_half_the_heat": 4.1}, "heat_carriers_along_the_best_direction": {"median_speed_km_per_s": 2.0, "median_lifetime_ps": 3.6, "percent_of_heat_capacity_that_carries_half_the_heat": 2.5}, "heat_carriers_along_the_worst_direction": {"median_speed_km_per_s": 1.1, "median_lifetime_ps": 3.9, "percent_of_heat_capacity_that_carries_half_the_heat": 2.0}, "frequency_below_which_heat_is_carried_cm-1": {"50%": 62, "90%": 340}, "percent_of_heat_by_frequency_cm-1": {"0 to 50": 35, "50 to 100": 36, "100 to 150": 9, "150 to 200": 2, "200 to 250": 0, "250 to 300": 1, "300 to 350": 9, "350 to 400": 5, "over 400": 4}, "percent_of_heat_by_branch": {"1": 24, "2": 22, "3": 20, "4": 2, "5": 2, "6": 2, "7 to 18": 27}, "modes_that_carry_the_most_heat": [{"branch": 3, "at": "q = (1/15, 0, 0)", "equivalent_wavevectors": 4, "frequency_cm-1": 25, "speed_km_per_s": 4.5, "lifetime_ps": 36, "percent_of_heat": 3.8}, {"branch": 2, "at": "q = (1/15, 1/15, 0)", "equivalent_wavevectors": 4, "frequency_cm-1": 20, "speed_km_per_s": 2.6, "lifetime_ps": 62, "percent_of_heat": 1.9}, {"branch": 3, "at": "q = (1/15, 0, 1/9)", "equivalent_wavevectors": 8, "frequency_cm-1": 29, "speed_km_per_s": 4.2, "lifetime_ps": 9.6, "percent_of_heat": 1.4}, {"branch": 3, "at": "q = (2/15, 1/15, 1/9)", "equivalent_wavevectors": 16, "frequency_cm-1": 56, "speed_km_per_s": 3.8, "lifetime_ps": 5.5, "percent_of_heat": 1.1}, {"branch": 2, "at": "q = (1/15, 0, 0)", "equivalent_wavevectors": 4, "frequency_cm-1": 16, "speed_km_per_s": 3.0, "lifetime_ps": 21, "percent_of_heat": 1.0}, {"branch": 2, "at": "q = (2/15, 1/15, 1/9)", "equivalent_wavevectors": 16, "frequency_cm-1": 35, "speed_km_per_s": 2.6, "lifetime_ps": 10, "percent_of_heat": 0.9}, {"branch": 2, "at": "q = (1/15, 1/15, 1/9)", "equivalent_wavevectors": 8, "frequency_cm-1": 23, "speed_km_per_s": 2.5, "lifetime_ps": 17, "percent_of_heat": 0.9}, {"branch": 3, "at": "q = (1/15, 1/15, 0)", "equivalent_wavevectors": 4, "frequency_cm-1": 36, "speed_km_per_s": 4.5, "lifetime_ps": 9.0, "percent_of_heat": 0.8}], "heat_capacity_weighted_anharmonic_linewidth_percent_of_frequency": 4.4, "cubic_forces_at_classical_thermal_displacements_percent_of_harmonic": 20, "four_phonon_percent_of_heat_carrying_phonons_scattering": 15, "tunnelling_percent_of_conductivity": 8}, "ground_state": {"method": "r²SCAN", "program": "dft", "energy_above_hull_meV_per_atom": 0, "magnetic_order": "none"}, "notes_on_the_results": {"notes": ["The conductivity would be 22% higher without four-phonon scattering, and 4% lower in the relaxation-time approximation.", "Our own correction for the longest sound waves, which phono3py's mesh samples poorly, gives 5% of the conductivity.", "Tunnelling isn't calculated again for the mean values without four-phonon scattering, with one isotope of each element and in grains, but is held at 0.18 W/(m K).", "By the fitted force constants, the lowest optical mode at Γ is 90 cm⁻¹, moving the atoms mostly perpendicular to c, with 66% of its kinetic energy on Br and 33% on La; and the lowest mode of the waves that double the cell, at Z, is 33 cm⁻¹, moving the atoms mostly along c, with 69% of its kinetic energy on La and 23% on Br. Under 40 cm⁻¹ the fit can be off by tens of cm⁻¹, and can hide a weak instability.", "At 600 K its phonons are strongly damped. Heat then also shifts their frequencies, which is left out, and can change the value by a third or more.", "A separate calculation of its harmonic spectrum, by frozen waves, found no imaginary mode at its own wavevectors."]}, "run_times": {"this_property": ["Drawing of randomly displaced supercells: 2 s on 4 vCPUs (AMD EPYC).", "r²SCAN single point, 112 runs: from 8 s (18 atoms, 6 k-points) to 29 s (30 atoms, 10 k-points) on 4 vCPUs (AMD EPYC), summing to 33 min.", "r²SCAN DFPT permittivity and Born charges with their ground state (6 atoms, 64 k-points, further k-points of its own for the field's response): 14 s on 4 vCPUs (Intel Xeon).", "phono3py and FourPhonon, phonon Boltzmann transport with three-phonon scattering and randomly sampled four-phonon processes, after a fit of force constants to given forces (6 atoms, 2,025 three-phonon q-points): 5.0 min on 16 vCPUs (AMD EPYC).", "Together these used 3.5 vCPU-hours."]}}